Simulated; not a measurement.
{"formula": "TaNb2Sb", "space_group": "P4_2/mmc", "property": "relaxed structure and formation energy", "method": {"name": "r²SCAN", "program": "dft", "known_error": "On compounds other than oxides and halides in our tests, it missed measured formation enthalpies by 0.06 eV per atom and volumes by 1.6% on average. Its competing phases and elements may have used any of our builds. Put on one zero, their energies agreed within 0.13 meV per atom in nine of ten, but about one magnetic run in fifty ended in another state."}, "notes": ["A learned potential took the relaxation's first steps, and DFT finished it. No distortion of lower symmetry was looked for, except any that an order of spins or orbitals brings, so the crystal may be unstable against one.", "The values with spin–orbit coupling rest on a further run, with no atom moved. All the others leave it out.", "The hull is built from a list of measured and predicted phases of these elements, in the same method. Most of those were relaxed by a learned potential and then loosely by DFT, which in a few left the potential's cell as it was.", "In our tests the cohesive energies of 22 transition metals missed by 0.4 eV per atom on average, and a compound carries its elements' errors in proportion.", "The states at the Fermi level are averaged over about 0.1 eV.", "The formation energy is relative to bcc Ta, bcc Nb and rhombohedral Sb."], "structure": {"cell": {"a": 5.268, "c": 5.294}, "sites": [["Ta", "2e", 0, 0, 0.25], ["Nb", "4k", 0.2493, 0.5, 0.5], ["Sb", "2c", 0, 0.5, 0]], "relaxed_in": "r²SCAN", "before_relaxation": {"source": "a calculated one from the Open Quantum Materials Database", "space_group": "P4_2/mmc", "cell": {"a": 5.298, "c": 5.314}, "sites": [["Ta", "2e", 0, 0, 0.25], ["Nb", "4k", 0.2492, 0.5, 0.5], ["Sb", "2c", 0, 0.5, 0]]}}, "values": {"formation_energy_eV_per_atom": -0.296, "energy_above_hull_meV_per_atom": 1, "cohesive_energy_eV_per_atom": 6.14, "band_gap_eV": 0.0, "states_at_fermi_level_per_eV_per_atom": 0.33, "unenhanced_sommerfeld_coefficient_mJ_per_K2_per_mol_of_atoms": 0.77, "density_g_per_cm3": 11.04, "volume_Å3_per_atom": 18.37, "magnetic_order": "none", "formation_energy_with_spin_orbit_eV_per_atom": -0.296, "band_gap_with_spin_orbit_eV": 0.0, "states_at_fermi_level_with_spin_orbit_per_eV_per_atom": 0.31, "dimensions_of_bonding": 3, "is_polar": false, "nearest_neighbours_Å": {"Nb–Nb": 2.63, "Ta–Ta": 2.65, "Nb–Sb": 2.95}, "neighbours": {"Ta": "2 Ta at 2.65 Å (180° apart), 4 Sb at 2.95 Å and 8 Nb at 3.23 Å", "Nb": "6 Nb (1 at 2.63, 1 at 2.64 and 4 at 3.24 Å), 4 Sb at 2.95 Å and 4 Ta at 3.23 Å", "Sb": "8 Nb at 2.95 Å and 4 Ta at 2.95 Å [icosahedron]"}, "lowest_mixture_of_other_formulas": [{"formula": "Nb3Sb", "space_group": "Pm-3n", "share_of_atoms": 0.667, "formation_energy_eV_per_atom": -0.364, "structure_is_from": "the Materials Project"}, {"formula": "Ta3Sb", "space_group": "Pm-3n", "share_of_atoms": 0.333, "formation_energy_eV_per_atom": -0.164, "structure_is_from": "the Materials Project"}], "energy_above_that_mixture_meV_per_atom": 1}, "notes_on_the_results": {"notes": ["Another structure of this formula, one from OQMD in space group Ama2, is level with the crystal, and has nearly the same volume.", "No lower state came from starting with parallel spins."]}, "run_times": {"relaxation_and_ground_state": ["The learned potential PET-MAD, first guess at the structure, which DFT may not use (8 atoms): 12 s on 4 vCPUs (AMD EPYC).", "r²SCAN single point, 5 runs (8 atoms): from 8 s (250 k-points, light settings) to 14 s (588 k-points) on 4 vCPUs (AMD EPYC), summing to 55 s.", "r²SCAN relaxation (8 atoms, 250 k-points, 6 steps): 19 s on 4 vCPUs (AMD EPYC).", "r²SCAN single point with band energies (8 atoms, 288 k-points, bands at 157 k-points): 18 s on 4 vCPUs (AMD EPYC).", "r²SCAN single point with density of states (8 atoms, 128 k-points, 1,024-point k-mesh for the density of states): 14 s on 4 vCPUs (AMD EPYC).", "r²SCAN+SOC single point with density of states (8 atoms, 128 k-points, 1,024-point k-mesh for the density of states): 18 s on 16 vCPUs (AMD EPYC).", "Together these used 13 vCPU-minutes."]}}